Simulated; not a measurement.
{"formula": "BaAgInF6", "space_group": "P312", "property": "refractive index and optical absorption", "method": {"name": "r²SCAN by independent particles, moved to HSE06's gap, without excitons, local fields, phonons or spin–orbit coupling", "program": "dft", "known_error": "In our tests on 54 crystals with direct gaps over 1.2 eV, it missed the refractive index measured below the gap by 3% on average, while Abbe numbers were about a quarter too high, and absorption near the edge was often only half the measured."}, "notes": ["The onsets rest on HSE06's gap, which is too narrow in such halides, and leave out excitons, which lower a real edge and so take back part of that error. In our tests on five, that gap lay from 1.5 eV under the measured edge of absorption to 0.3 above it.", "The remaining notes are on the crystal's structure and ground state.", "r²SCAN puts Cu's and Ag's filled d levels too high, so such a compound's gap is typically 1 to 2 eV too narrow, and can close."], "caution": "Some of these results are doubtful; see the notes after them.", "values": {"refractive_index_at_long_wavelengths": 1.48, "electronic_permittivity": 2.19, "refractive_index_at_589_nm": 1.49, "refractive_index_at_589_nm_by_polarisation": {"across c": 1.49, "along c": 1.48}, "birefringence_at_long_wavelengths": 0.01, "birefringence_at_589_nm": 0.011, "abbe_number": 70, "onset_of_direct_absorption_at_1_per_μm_eV": 5.54, "onset_above_band_gap_eV": 1.12, "onset_of_direct_absorption_at_10_per_μm_eV": 7.78, "direct_absorption_at_589_nm_per_μm": 0, "efficiency_of_an_ideal_solar_cell_0.5_μm_thick_by_direct_absorption_percent": 0.0}, "structure": {"cell": {"a": 5.957, "c": 5.416}, "sites": [["Ag", "1a", 0, 0, 0], ["Ba", "1d", "1/3", "2/3", 0.5], ["In", "1e", "2/3", "1/3", 0], ["F", "6l", 0.3793, 0.0431, 0.7828]], "relaxed_in": "r²SCAN", "starting_structure": "a calculated one from the Alexandria database"}, "ground_state": {"method": "r²SCAN", "program": "dft", "energy_above_hull_meV_per_atom": 64, "magnetic_order": "none"}, "notes_on_the_results": {"notes": ["Every transition is moved up by 1.51 eV, which makes the least direct gap 4.44 eV, as in HSE06. The band gap in HSE06 is 4.41 eV, and without phonons nothing is absorbed between the two.", "The transition across r²SCAN's least direct gap, at Γ, is forbidden or nearly so: its Kane energy 2|p|²/m is under 0.01 eV. The first transition at that point whose mean Kane energy is 1 eV or more lies 3.02 eV higher.", "Direct absorption that is under 1 per μm, but can still matter in a thick piece, begins at the least direct gap of 4.44 eV.", "Some polarisation reaches 1 per μm at 5.38 eV, but from 6.47 to 6.67 eV none does, and only at 6.70 eV do they all. By axis, it is first reached at 5.38 eV across c and 6.70 eV along c. In between, the strongest absorption falls back to 0.60 per μm, at 6.60 eV.", "Up to 11 eV, the mean ε₂, smoothed, has a peak of 1.6 at 9.4 eV.", "Spin–orbit coupling, which is left out, narrows the band gap by 0.09 eV, and may move the onsets by as much.", "A weaker band lies below the main absorption, and the onset at 1 per μm may be either's."]}, "run_times": {"this_property": ["HSE06 single point with band energies (9 atoms, 80 k-points, bands at 4 k-points): 40 s on 16 vCPUs (AMD EPYC).", "r²SCAN single point with independent-particle optics, 2 runs (9 atoms, 5×5×5 k-mesh): 11 s (1 k-point for the optics, 22 empty bands) and 5.9 min (39 empty bands) on 4 vCPUs (AMD EPYC).", "Together these used 35 vCPU-minutes."]}}